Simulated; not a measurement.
{"property": "adsorption energy", "adsorbate": "Si2Cl6", "adsorbate_name": "hexachlorodisilane", "adsorbate_formula": "Cl6Si2", "surface": "bare Cu(100)", "definition": "The energy of the slab with one adsorbate, less those of the relaxed clean slab and the free adsorbate, so that a negative one means binding. It has no zero-point, thermal or spin–orbit term.", "method": "Plane-wave PAW DFT, with a dipole correction and Gaussian smearing of 0.2 eV, extrapolated to none. r²SCAN+rVV10 relaxed the slabs at a cutoff of 570 eV with a shifted 2×2 mesh, and their energies are single points with a shifted 4×4 mesh. rev-vdW-DF2 and vdW-DF2 each relaxed the lowest structure and its references again, with no search of its own (so a looser form may be lower in it) and with the slab scaled to its own lattice, at 510 eV (570 for vdW-DF2). The free adsorbate is in a box, at Γ with 0.01 eV of smearing. The DFT code's cutoffs are the middle of a smooth edge, and its single points have its search for lower electronic states. The slab's runs have no spin.", "slab": "The slab was cut from the bulk crystal, with 4 atomic layers. The lowest 2 are held at the bulk's places. Its cell has 64 Cu, and one adsorbate on one side, which is 0.99 per nm².", "search": "The learned potential PET-MAD with D3 and another learned potential proposed poses from 240 starts and 48 further moves. DFT took a few steps in 13 trials, and went on to relax 6. The search was for the whole molecule, and didn't look for its reactions, whose products may lie much lower. Starts were put in contact, so a barrier may lie between the gas and a structure here.", "known_errors": "Against 16 measured energies of NH₃ and small organic molecules on Cu, Ag, Au and Pt, r²SCAN+rVV10 failed our check. It missed them by 0.22 eV on average (31% of their mean), always binding too strongly, and changes between like cases by 0.22 eV (42%). The other methods' errors in the energies were 11% in rev-vdW-DF2, 34% in vdW-DF2 and 55% in RPBE (4 cases). None of those adsorbates had Cl or Si. Against the RPA on its own structures, on Cu, Ru, Mo and TiN, r²SCAN+rVV10 bound molecules more strongly by 0.42 eV on average (44%, in 38 cases), and atoms and radicals by 0.45 eV (12%, in 17). rev-vdW-DF2 did so by 21% and 13%. In 70 random cases, two searches that were at least as thorough as this one differed by over 0.05 eV in five (by up to 1.2 eV, or about 50%), and in a sixth only one of them found a minimum with the molecule whole. So a lower structure is missed in a few per cent or more. In 25 cases, 1.3 to 2 times the area moved the energy by 0.02 eV on average (1%), and 0.19 at most. On ten metallic faces two more held layers moved CO's and O's energies by 0.06 eV on average (2%), and by 0.13 at most.", "adsorption_energy_eV": {"r²SCAN+rVV10": -0.76, "rev-vdW-DF2": -0.55, "vdW-DF2": -0.48}, "agreement": "The 3 functionals agree on the sign. They span 0.28 eV, or 37% of r²SCAN+rVV10's value.", "lower_product_from_another_start": {"about": "So in r²SCAN+rVV10 the whole adsorbate is at best metastable. The barrier to this wasn't calculated and may be high, and other products may lie lower.", "binding": "It is split into Cl5Si2 (bonded to the surface's Cu) and Cl (bonded to the surface's Cu). Within the adsorbate 1 Si–Cl bond opened.", "energy_from_the_same_zero_eV": {"r²SCAN+rVV10": -2.46, "rev-vdW-DF2": -1.86, "vdW-DF2": -1.17}}, "log10_of_the_desorption_rate_per_s": {"about": "Only an estimate, which takes the binding energy for the barrier. Its prefactor of 1e16 per second is assumed, and could be off by two or three powers of ten. Each 0.1 eV of error in the energy is about another, and r²SCAN+rVV10 mostly binds too strongly, so the true rate is probably higher, and may lie outside the range. A reaction may come first.", "150 °C": {"r²SCAN+rVV10": 7, "range_over_the_functionals": [7, 10]}, "300 °C": {"r²SCAN+rVV10": 9, "range_over_the_functionals": [9, 12]}}, "in_r²SCAN+rVV10": {"geometry": {"about": "A bond here is a distance within 0.4 Å of the sum of two covalent radii, or 0.3 Å with H, and a partial one within about 0.7 Å.", "binding": "Its Cl is near enough to the surface's Cu for a long or partial bond.", "bonds_to_the_surface": {"adsorbate Cl (which had bonds to 1 Si) to surface Cu": {"ang": [3.02], "bond_index_ICOBI": [0.03]}}, "height_of_its_lowest_Cl_over_the_outermost_Cu_ang": 2.97, "its_most_changed_bonds_free_and_adsorbed_ang": {"Si–Si": [[2.327, 2.357]], "Si–Cl": [[2.034, 2.043], [2.034, 2.042], [2.033, 2.041], [2.033, 2.039]]}, "largest_move_in_the_slab_but_for_H_ang": {"Cu": 0.02}, "shortest_distance_to_its_periodic_images_ang": 6.31}, "parts_of_the_energy_eV": {"straining_the_slab": 0.0, "straining_the_adsorbate": 0.08, "between_its_periodic_images_without_the_slab": -0.01, "joining_the_two_in_those_shapes": -0.83}, "rVV10's_term_within_the_whole_eV": -0.58, "bader_charges_e": {"net_on_the_adsorbate's_atoms": -0.08, "at_its_closest_bonds_before_and_after": {"adsorbate Cl (which had bonds to 1 Si)": [-0.76, -0.77], "surface Cu": [-0.02, 0.01]}}, "dipole_of_the_free_adsorbate_debye": 0.0, "work_function_clean_and_covered_eV": [4.66, 4.07], "d_band_centre_of_the_clean_site_from_the_fermi_level_eV": {"Cu": -2.5}, "other_relaxed_structures": [{"binding": "Its Cl is near enough to the surface's Cu for a long or partial bond.", "closest_bonds": ["adsorbate Cl (which had bonds to 1 Si) to surface Cu, 2.99 Å"], "energy_from_the_same_zero_eV": -0.67}], "structure": {"about": "In Å, from the slab's nearest atom, with z along the outward normal.", "cell_ang": [[10.07, 0.0, 0.0], [0.0, 10.07, 0.0], [0.0, 0.0, 26.0]], "adsorbate": ["Si 1.30 2.54 3.94", "Cl -0.42 -0.49 2.95", "Si 1.25 0.18 3.92", "Cl 2.91 -0.54 2.98", "Cl 1.22 -0.51 5.83", "Cl 2.96 3.21 2.97", "Cl -0.37 3.28 3.01", "Cl 1.34 3.21 5.86"], "nearest_atoms_of_the_slab": ["Cu 0.00 0.00 0.00", "Cu 2.53 0.00 0.00", "Cu 2.53 2.52 -0.01", "Cu 0.00 2.52 -0.01", "Cu 0.00 5.04 -0.02", "Cu 2.52 5.04 -0.02", "Cu 2.52 -2.53 -0.02", "Cu 0.00 -2.53 -0.02", "Cu -2.52 0.00 -0.03", "Cu 5.05 2.51 -0.03", "Cu 5.05 0.00 -0.02", "Cu -2.52 2.51 -0.02"]}}, "as_the_other_functionals_relaxed_it": {"rev-vdW-DF2": {"lattice_longer_by_percent": 1.3, "binding": "No atom of it is within bonding distance of the surface, and it has no ordinary hydrogen bond.", "distance_from_its_Cl_to_Cu_ang": 3.2}, "vdW-DF2": {"lattice_longer_by_percent": 5.4, "binding": "No atom of it is within bonding distance of the surface, and it has no ordinary hydrogen bond.", "distance_from_its_Cl_to_Cu_ang": 3.48}}, "orbital_levels_from_the_vacuum_eV": {"about": "An empty level within 1.2 eV of the vacuum is left out.", "r²SCAN+rVV10": {"free_adsorbate": {"highest_filled": -7.79, "lowest_empty": -1.72}}}, "runs_below": "They are those on the slab with its adsorbate, and any that ran out of memory. The references' had like inputs, and are left out with their warnings. The first steps were stopped after six on purpose, which the DFT code can call a failure.", "run_times": ["relaxations with a learned potential, and not DFT (72 atoms): 34 s on one shared H100.", "search for poses with the learned potential PET-MAD-S 1.6.0 and D3 (72 atoms): 968 s on 16 vCPUs (AMD EPYC).", "r²SCAN+rVV10 first steps from several poses in the DFT code, 4 runs (72 atoms): 416 to 1,400 s each on 8 vCPUs (AMD EPYC, Intel Xeon).", "r²SCAN+rVV10 relaxation, 6 runs (72 atoms): 85 to 535 s each on 8 vCPUs (AMD EPYC, Intel Xeon).", "r²SCAN+rVV10 single point, 4 runs (72 atoms): 198 to 603 s each on 16 vCPUs (AMD EPYC, Intel Xeon).", "rev-vdW-DF2 relaxation, 2 runs (72 atoms): 382 to 1,312 s each on 8 vCPUs (Intel Xeon).", "rev-vdW-DF2 single point, 2 runs (72 atoms): 55 to 73 s each on 16 vCPUs (AMD EPYC).", "vdW-DF2 relaxation, 2 runs (72 atoms): 559 to 902 s each on 8 vCPUs (Intel Xeon).", "vdW-DF2 single point, 2 runs (72 atoms): 74 to 81 s each on 16 vCPUs (AMD EPYC)."]}